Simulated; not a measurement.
{"formula": "CuAuF4", "space_group": "I4/mcm", "property": "band gap", "method": {"name": "HSE06, without phonons or spin–orbit coupling", "program": "dft", "known_error": "In our tests on 44 magnetic insulators of 3d metals, HSE06 missed the measured gap, mostly an edge of absorption, by 0.7 eV on average, and was usually too wide."}, "notes": ["The least direct gap is taken within one spin.", "HSE06's band edges were sought on its k-mesh, at points where the ground state's bands lie at or near their edges, and where its own levels pointed to a narrower gap. So a place that symmetry doesn't fix is usually taken from those bands, and is only rough.", "HSE06 can hold up moments and open a false gap in a compound of more than divalent copper that is really a metal.", "HSE06 with spin–orbit coupling isn't set up here for magnets.", "Spin–orbit coupling, which is left out, may change this gap.", "Coordinates of k are in the reciprocal axes of the conventional cell.", "The remaining notes are on the crystal's structure and ground state.", "Without a U, r²SCAN can turn an insulating oxide or halide with moments into a metal.", "r²SCAN can give a metal moments that are too large, or that the real one lacks, and can choose the wrong order."], "structure": {"cell": {"a": 5.292, "c": 10.538}, "sites": [["Cu", "4a", 0, 0, 0.25], ["Au", "4d", 0, 0.5, 0], ["F", "16l", 0.1834, 0.6834, 0.1409]], "relaxed_in": "r²SCAN", "starting_structure": "a calculated one from the Open Quantum Materials Database"}, "values": {"band_gap_eV": 0.13, "gap_type": "indirect", "valence_top_at": "zone-boundary point k = (0, 0, 1)", "conduction_bottom_at": "near k = (0.4, 0.4, 0)", "least_direct_gap_eV": 0.19, "least_direct_gap_at": "zone-boundary point k = (0.5, 0.5, 0)", "band_gap_with_spin_orbit_eV": null, "sizes_of_the_largest_moments_within_atomic_spheres_μB": {"Cu": 0.75, "Au": 0.49}}, "ground_state": {"method": "r²SCAN", "program": "dft", "energy_above_hull_meV_per_atom": 194, "band_gap_eV": 0.0, "band_gap_with_spin_orbit_eV": 0.0, "magnetic_order": "ferrimagnetic"}, "notes_on_the_results": {"notes": ["Both edges belong to the spin of the negative moments.", "The remaining notes are on the crystal's structure and ground state.", "Spin–orbit coupling takes the ground state's density of states at the Fermi level from 0.27 to 0.43 per eV per atom."]}, "run_times": {"this_property": ["HSE06 single point with band energies, 2 runs (12 atoms, 5×5×5 k-mesh, spin-polarised): 59 s (bands at 8 k-points) and 61 s (bands at 4 k-points) on 16 vCPUs (AMD EPYC).", "PBEsol+U single point (12 atoms, 16 k-points, spin-polarised): 7 s on 4 vCPUs (Intel Xeon).", "HSE06 single point (12 atoms, 5×5×5 k-mesh, spin-polarised): 46 s on 16 vCPUs (AMD EPYC).", "Together these used 45 vCPU-minutes."]}}